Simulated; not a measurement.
{"formula": "Sr5W3O14", "space_group": "Cc", "property": "Raman spectrum", "method": {"name": "harmonic modes at Γ, from force constants, Born charges and Raman tensors by perturbation theory in r²SCAN, with Placzek's formula for a powder's areas at 532 nm and 300 K, off resonance", "program": "The DFT code, with our own scripts for the modes, their symmetries and their areas", "known_error": "In our tests on 40 insulators, half of 110 measured Raman lines were met within 1.4%, and nine in ten within 7%; the line of largest area was the one that is measured strongest in 8 of 10 crystals (whose spectra we took from memory), and no efficiency was set against a measured one."}, "notes": ["Strongest means of largest area. Widths aren't calculated, and a narrow line may stand taller.", "Only a few kinds of bond are examined in naming a mode's motion, so it may also stretch others.", "Polar modes are given at their transverse frequencies, with only the Raman area that is scattered within about 15 cm⁻¹ of those. Their longitudinal and oblique waves scatter at other frequencies, and are left out of the lines, the total and the shares.", "Stability away from Γ wasn't calculated.", "The values leave out spin–orbit coupling.", "The remaining notes are on the crystal's structure and ground state.", "The crystal's structure is within 0.1 Å of space group Aea2.", "The gap in r²SCAN is typically 20 to 30% too narrow, by our tests."], "caution": "Some of these results are doubtful; see the notes after them.", "values": {"lines_allowed_by_symmetry": 129, "strongest_line_cm-1": 798, "strongest_line_percent_of_area": 16, "strongest_line_efficiency_1e-9_per_cm_per_sr": 340, "total_efficiency_1e-9_per_cm_per_sr": 2200, "lines": [{"frequency_cm-1": 4, "symmetry": "A″", "area_percent_of_strongest": null, "kinetic_energy_and_motion": "Sr 86%"}, {"frequency_cm-1": 6, "symmetry": "A′", "area_percent_of_strongest": null, "kinetic_energy_and_motion": "Sr 91%"}, {"frequency_cm-1": 52, "symmetry": "A′", "area_percent_of_strongest": 5, "kinetic_energy_and_motion": "Sr 89%"}, {"frequency_cm-1": 52, "symmetry": "A″", "area_percent_of_strongest": "<1", "kinetic_energy_and_motion": "Sr 82%"}, {"frequency_cm-1": 63, "symmetry": "A′", "area_percent_of_strongest": 3, "kinetic_energy_and_motion": "Sr 82%"}, {"frequency_cm-1": 65, "symmetry": "A″", "area_percent_of_strongest": "<1", "kinetic_energy_and_motion": "Sr 93%"}, {"frequency_cm-1": 68, "symmetry": "A′", "area_percent_of_strongest": "<1", "kinetic_energy_and_motion": "Sr 64%, O 27%"}, {"frequency_cm-1": 73, "symmetry": "A′", "area_percent_of_strongest": 18, "kinetic_energy_and_motion": "Sr 72%, W 18%"}, {"frequency_cm-1": 73, "symmetry": "A″", "area_percent_of_strongest": "<1", "kinetic_energy_and_motion": "Sr 46%, W 29%, O 25%"}, {"frequency_cm-1": 79, "symmetry": "A″", "area_percent_of_strongest": "<1", "kinetic_energy_and_motion": "Sr 78%, W 17%"}, {"frequency_cm-1": 80, "symmetry": "A′", "area_percent_of_strongest": "<1", "kinetic_energy_and_motion": "W 67%, Sr 16%, O 16%"}, {"frequency_cm-1": 84, "symmetry": "A″", "area_percent_of_strongest": "<1", "kinetic_energy_and_motion": "W 56%, Sr 34%"}, {"frequency_cm-1": 89, "symmetry": "A′", "area_percent_of_strongest": 15, "kinetic_energy_and_motion": "Sr 64%, W 27%"}, {"frequency_cm-1": 90, "symmetry": "A″", "area_percent_of_strongest": 40, "kinetic_energy_and_motion": "W 45%, O 32%, Sr 23%"}, {"frequency_cm-1": 91, "symmetry": "A″", "area_percent_of_strongest": 3, "kinetic_energy_and_motion": "W 55%, Sr 33%"}, {"frequency_cm-1": 95, "symmetry": "A′", "area_percent_of_strongest": 10, "kinetic_energy_and_motion": "W 53%, Sr 29%, O 18%"}, {"frequency_cm-1": 100, "symmetry": "A′", "area_percent_of_strongest": "<1", "kinetic_energy_and_motion": "W 64%, O 26%"}, {"frequency_cm-1": 100, "symmetry": "A″", "area_percent_of_strongest": "<1", "kinetic_energy_and_motion": "Sr 37%, W 33%, O 30%"}, {"frequency_cm-1": 101, "symmetry": "A″", "area_percent_of_strongest": "<1", "kinetic_energy_and_motion": "Sr 37%, W 33%, O 29%"}, {"frequency_cm-1": 104, "symmetry": "A′", "area_percent_of_strongest": 17, "kinetic_energy_and_motion": "Sr 77%"}, {"frequency_cm-1": 106, "symmetry": "A″", "area_percent_of_strongest": 3, "kinetic_energy_and_motion": "W 65%, O 22%"}, {"frequency_cm-1": 109, "symmetry": "A″", "area_percent_of_strongest": 5, "kinetic_energy_and_motion": "Sr 80%"}, {"frequency_cm-1": 114, "symmetry": "A′", "area_percent_of_strongest": 5, "kinetic_energy_and_motion": "Sr 58%, O 26%, W 16%"}, {"frequency_cm-1": 119, "symmetry": "A′", "area_percent_of_strongest": 3, "kinetic_energy_and_motion": "Sr 58%, O 41%"}, {"frequency_cm-1": 123, "symmetry": "A″", "area_percent_of_strongest": 6, "kinetic_energy_and_motion": "Sr 63%, W 22%, O 15%"}, {"frequency_cm-1": 123, "symmetry": "A′", "area_percent_of_strongest": 6, "kinetic_energy_and_motion": "Sr 68%, O 25%"}, {"frequency_cm-1": 124, "symmetry": "A″", "area_percent_of_strongest": 3, "kinetic_energy_and_motion": "Sr 65%, O 25%"}, {"frequency_cm-1": 127, "symmetry": "A″", "area_percent_of_strongest": 2, "kinetic_energy_and_motion": "Sr 52%, O 42%"}, {"frequency_cm-1": 130, "symmetry": "A′", "area_percent_of_strongest": 13, "kinetic_energy_and_motion": "W 49%, Sr 35%, O 17%"}, {"frequency_cm-1": 132, "symmetry": "A″", "area_percent_of_strongest": 14, "kinetic_energy_and_motion": "Sr 73%, W 18%"}, {"frequency_cm-1": 135, "symmetry": "A′", "area_percent_of_strongest": 23, "kinetic_energy_and_motion": "Sr 51%, O 25%, W 24%"}, {"frequency_cm-1": 137, "symmetry": "A″", "area_percent_of_strongest": 6, "kinetic_energy_and_motion": "Sr 62%, O 35%"}, {"frequency_cm-1": 138, "symmetry": "A′", "area_percent_of_strongest": 2, "kinetic_energy_and_motion": "Sr 42%, O 35%, W 23%"}, {"frequency_cm-1": 143, "symmetry": "A′", "area_percent_of_strongest": 3, "kinetic_energy_and_motion": "Sr 51%, W 30%, O 20%"}, {"frequency_cm-1": 148, "symmetry": "A″", "area_percent_of_strongest": 4, "kinetic_energy_and_motion": "O 44%, W 29%, Sr 26%"}, {"frequency_cm-1": 153, "symmetry": "A′", "area_percent_of_strongest": 2, "kinetic_energy_and_motion": "Sr 58%, O 37%"}, {"frequency_cm-1": 154, "symmetry": "A′", "area_percent_of_strongest": 2, "kinetic_energy_and_motion": "O 59%, Sr 36%"}, {"frequency_cm-1": 160, "symmetry": "A″", "area_percent_of_strongest": 4, "kinetic_energy_and_motion": "W 47%, O 36%, Sr 17%"}, {"frequency_cm-1": 163, "symmetry": "A″", "area_percent_of_strongest": 5, "kinetic_energy_and_motion": "Sr 65%, O 35%"}, {"frequency_cm-1": 166, "symmetry": "A′", "area_percent_of_strongest": 3, "kinetic_energy_and_motion": "O 73%, Sr 21%"}, {"frequency_cm-1": 172, "symmetry": "A′", "area_percent_of_strongest": 21, "kinetic_energy_and_motion": "O 67%, Sr 27%"}, {"frequency_cm-1": 177, "symmetry": "A″", "area_percent_of_strongest": 3, "kinetic_energy_and_motion": "O 62%, Sr 38%"}, {"frequency_cm-1": 180, "symmetry": "A″", "area_percent_of_strongest": 12, "kinetic_energy_and_motion": "O 87%"}, {"frequency_cm-1": 182, "symmetry": "A″", "area_percent_of_strongest": "<1", "kinetic_energy_and_motion": "O 52%, Sr 47%"}, {"frequency_cm-1": 185, "symmetry": "A′", "area_percent_of_strongest": 1, "kinetic_energy_and_motion": "O 66%, Sr 23%"}, {"frequency_cm-1": 198, "symmetry": "A″", "area_percent_of_strongest": "<1", "kinetic_energy_and_motion": "Sr 41%, W 35%, O 24%"}, {"frequency_cm-1": 200, "symmetry": "A″", "area_percent_of_strongest": "<1", "kinetic_energy_and_motion": "Sr 65%, O 33%"}, {"frequency_cm-1": 201, "symmetry": "A′", "area_percent_of_strongest": "<1", "kinetic_energy_and_motion": "Sr 67%, W 22%"}, {"frequency_cm-1": 202, "symmetry": "A′", "area_percent_of_strongest": "<1", "kinetic_energy_and_motion": "Sr 61%, O 38%"}, {"frequency_cm-1": 203, "symmetry": "A″", "area_percent_of_strongest": "<1", "kinetic_energy_and_motion": "Sr 78%"}, {"frequency_cm-1": 204, "symmetry": "A′", "area_percent_of_strongest": 2, "kinetic_energy_and_motion": "Sr 58%, O 22%, W 20%"}, {"frequency_cm-1": 211, "symmetry": "A′", "area_percent_of_strongest": 10, "kinetic_energy_and_motion": "W 58%, O 28%"}, {"frequency_cm-1": 212, "symmetry": "A″", "area_percent_of_strongest": "<1", "kinetic_energy_and_motion": "W 43%, Sr 32%, O 26%"}, {"frequency_cm-1": 218, "symmetry": "A′", "area_percent_of_strongest": "<1", "kinetic_energy_and_motion": "W 48%, Sr 28%, O 24%"}, {"frequency_cm-1": 222, "symmetry": "A″", "area_percent_of_strongest": 1, "kinetic_energy_and_motion": "W 62%, O 22%, Sr 16%"}, {"frequency_cm-1": 236, "symmetry": "A′", "area_percent_of_strongest": 1, "kinetic_energy_and_motion": "O 83%"}, {"frequency_cm-1": 237, "symmetry": "A′", "area_percent_of_strongest": 1, "kinetic_energy_and_motion": "O 84%"}, {"frequency_cm-1": 243, "symmetry": "A″", "area_percent_of_strongest": 1, "kinetic_energy_and_motion": "O 91%"}, {"frequency_cm-1": 255, "symmetry": "A′", "area_percent_of_strongest": 5, "kinetic_energy_and_motion": "O 94%"}, {"frequency_cm-1": 257, "symmetry": "A″", "area_percent_of_strongest": 2, "kinetic_energy_and_motion": "O 93%"}, {"frequency_cm-1": 259, "symmetry": "A″", "area_percent_of_strongest": "<1", "kinetic_energy_and_motion": "O 91%"}, {"frequency_cm-1": 268, "symmetry": "A′", "area_percent_of_strongest": "<1", "kinetic_energy_and_motion": "O 73%"}, {"frequency_cm-1": 277, "symmetry": "A′", "area_percent_of_strongest": 17, "kinetic_energy_and_motion": "O 90%"}, {"frequency_cm-1": 282, "symmetry": "A″", "area_percent_of_strongest": 10, "kinetic_energy_and_motion": "O 85%"}, {"frequency_cm-1": 283, "symmetry": "A″", "area_percent_of_strongest": "<1", "kinetic_energy_and_motion": "O 81%"}, {"frequency_cm-1": 294, "symmetry": "A′", "area_percent_of_strongest": 3, "kinetic_energy_and_motion": "O 88%"}, {"frequency_cm-1": 305, "symmetry": "A″", "area_percent_of_strongest": "<1", "kinetic_energy_and_motion": "O 95%"}, {"frequency_cm-1": 307, "symmetry": "A′", "area_percent_of_strongest": 15, "kinetic_energy_and_motion": "O 93%"}, {"frequency_cm-1": 308, "symmetry": "A″", "area_percent_of_strongest": 6, "kinetic_energy_and_motion": "O 93%"}, {"frequency_cm-1": 316, "symmetry": "A″", "area_percent_of_strongest": "<1", "kinetic_energy_and_motion": "O 91%"}, {"frequency_cm-1": 316, "symmetry": "A′", "area_percent_of_strongest": 8, "kinetic_energy_and_motion": "O 96%"}, {"frequency_cm-1": 316, "symmetry": "A′", "area_percent_of_strongest": 4, "kinetic_energy_and_motion": "O 96%"}, {"frequency_cm-1": 320, "symmetry": "A′", "area_percent_of_strongest": 3, "kinetic_energy_and_motion": "O 80%, W 19%"}, {"frequency_cm-1": 325, "symmetry": "A″", "area_percent_of_strongest": 2, "kinetic_energy_and_motion": "O 80%"}, {"frequency_cm-1": 335, "symmetry": "A″", "area_percent_of_strongest": 1, "kinetic_energy_and_motion": "O 91%"}, {"frequency_cm-1": 336, "symmetry": "A′", "area_percent_of_strongest": 3, "kinetic_energy_and_motion": "O 93%"}, {"frequency_cm-1": 338, "symmetry": "A″", "area_percent_of_strongest": 3, "kinetic_energy_and_motion": "O 77%, W 21%"}, {"frequency_cm-1": 342, "symmetry": "A′", "area_percent_of_strongest": 6, "kinetic_energy_and_motion": "O 94%"}, {"frequency_cm-1": 343, "symmetry": "A″", "area_percent_of_strongest": 8, "kinetic_energy_and_motion": "O 92%"}, {"frequency_cm-1": 344, "symmetry": "A′", "area_percent_of_strongest": 6, "kinetic_energy_and_motion": "O 75%, W 20%"}, {"frequency_cm-1": 345, "symmetry": "A″", "area_percent_of_strongest": 3, "kinetic_energy_and_motion": "O 94%"}, {"frequency_cm-1": 360, "symmetry": "A′", "area_percent_of_strongest": 3, "kinetic_energy_and_motion": "O 82%"}, {"frequency_cm-1": 365, "symmetry": "A″", "area_percent_of_strongest": 5, "kinetic_energy_and_motion": "O 89%"}, {"frequency_cm-1": 386, "symmetry": "A″", "area_percent_of_strongest": 1, "kinetic_energy_and_motion": "O 80%, W 16%"}, {"frequency_cm-1": 388, "symmetry": "A′", "area_percent_of_strongest": 2, "kinetic_energy_and_motion": "O 74%, W 23%"}, {"frequency_cm-1": 392, "symmetry": "A′", "area_percent_of_strongest": 3, "kinetic_energy_and_motion": "O 81%, W 16%"}, {"frequency_cm-1": 395, "symmetry": "A′", "area_percent_of_strongest": "<1", "kinetic_energy_and_motion": "O 92%"}, {"frequency_cm-1": 403, "symmetry": "A′", "area_percent_of_strongest": "<1", "kinetic_energy_and_motion": "O 96%"}, {"frequency_cm-1": 405, "symmetry": "A″", "area_percent_of_strongest": "<1", "kinetic_energy_and_motion": "O 99%"}, {"frequency_cm-1": 407, "symmetry": "A″", "area_percent_of_strongest": "<1", "kinetic_energy_and_motion": "O 91%"}, {"frequency_cm-1": 419, "symmetry": "A″", "area_percent_of_strongest": "<1", "kinetic_energy_and_motion": "O 88%"}, {"frequency_cm-1": 425, "symmetry": "A″", "area_percent_of_strongest": 3, "kinetic_energy_and_motion": "O 95%"}, {"frequency_cm-1": 430, "symmetry": "A′", "area_percent_of_strongest": 2, "kinetic_energy_and_motion": "O 98%"}, {"frequency_cm-1": 434, "symmetry": "A′", "area_percent_of_strongest": 5, "kinetic_energy_and_motion": "O 98%"}, {"frequency_cm-1": 434, "symmetry": "A″", "area_percent_of_strongest": 4, "kinetic_energy_and_motion": "O 98%"}, {"frequency_cm-1": 443, "symmetry": "A″", "area_percent_of_strongest": 2, "kinetic_energy_and_motion": "O 97%"}, {"frequency_cm-1": 451, "symmetry": "A′", "area_percent_of_strongest": 1, "kinetic_energy_and_motion": "O 98%"}, {"frequency_cm-1": 457, "symmetry": "A″", "area_percent_of_strongest": "<1", "kinetic_energy_and_motion": "O 99%"}, {"frequency_cm-1": 459, "symmetry": "A″", "area_percent_of_strongest": "<1", "kinetic_energy_and_motion": "O 97%"}, {"frequency_cm-1": 460, "symmetry": "A′", "area_percent_of_strongest": 3, "kinetic_energy_and_motion": "O 100%"}, {"frequency_cm-1": 469, "symmetry": "A′", "area_percent_of_strongest": 3, "kinetic_energy_and_motion": "O 100%"}, {"frequency_cm-1": 529, "symmetry": "A′", "area_percent_of_strongest": 4, "kinetic_energy_and_motion": "O 93%; stretches W–O"}, {"frequency_cm-1": 537, "symmetry": "A″", "area_percent_of_strongest": "<1", "kinetic_energy_and_motion": "O 91%; stretches W–O"}, {"frequency_cm-1": 541, "symmetry": "A′", "area_percent_of_strongest": "<1", "kinetic_energy_and_motion": "O 93%; stretches W–O"}, {"frequency_cm-1": 558, "symmetry": "A″", "area_percent_of_strongest": 1, "kinetic_energy_and_motion": "O 92%; stretches W–O"}, {"frequency_cm-1": 581, "symmetry": "A′", "area_percent_of_strongest": "<1", "kinetic_energy_and_motion": "O 95%; stretches W–O"}, {"frequency_cm-1": 588, "symmetry": "A″", "area_percent_of_strongest": 2, "kinetic_energy_and_motion": "O 95%; stretches W–O"}, {"frequency_cm-1": 606, "symmetry": "A′", "area_percent_of_strongest": "<1", "kinetic_energy_and_motion": "O 91%; stretches W–O"}, {"frequency_cm-1": 608, "symmetry": "A″", "area_percent_of_strongest": "<1", "kinetic_energy_and_motion": "O 98%; stretches W–O"}, {"frequency_cm-1": 612, "symmetry": "A′", "area_percent_of_strongest": 1, "kinetic_energy_and_motion": "O 99%; stretches W–O"}, {"frequency_cm-1": 628, "symmetry": "A″", "area_percent_of_strongest": 1, "kinetic_energy_and_motion": "O 95%; stretches W–O"}, {"frequency_cm-1": 636, "symmetry": "A″", "area_percent_of_strongest": 1, "kinetic_energy_and_motion": "O 98%; stretches W–O"}, {"frequency_cm-1": 636, "symmetry": "A′", "area_percent_of_strongest": 5, "kinetic_energy_and_motion": "O 99%; stretches W–O"}, {"frequency_cm-1": 658, "symmetry": "A′", "area_percent_of_strongest": 2, "kinetic_energy_and_motion": "O 93%; stretches W–O"}, {"frequency_cm-1": 678, "symmetry": "A′", "area_percent_of_strongest": 14, "kinetic_energy_and_motion": "O 97%; stretches W–O"}, {"frequency_cm-1": 679, "symmetry": "A′", "area_percent_of_strongest": 5, "kinetic_energy_and_motion": "O 97%; stretches W–O"}, {"frequency_cm-1": 679, "symmetry": "A″", "area_percent_of_strongest": 13, "kinetic_energy_and_motion": "O 98%; stretches W–O"}, {"frequency_cm-1": 689, "symmetry": "A′", "area_percent_of_strongest": 31, "kinetic_energy_and_motion": "O 97%; stretches W–O"}, {"frequency_cm-1": 690, "symmetry": "A″", "area_percent_of_strongest": "<1", "kinetic_energy_and_motion": "O 98%; stretches W–O"}, {"frequency_cm-1": 709, "symmetry": "A″", "area_percent_of_strongest": 3, "kinetic_energy_and_motion": "O 96%; stretches W–O"}, {"frequency_cm-1": 720, "symmetry": "A″", "area_percent_of_strongest": 9, "kinetic_energy_and_motion": "O 95%; stretches W–O"}, {"frequency_cm-1": 727, "symmetry": "A′", "area_percent_of_strongest": "<1", "kinetic_energy_and_motion": "O 96%; stretches W–O"}, {"frequency_cm-1": 744, "symmetry": "A″", "area_percent_of_strongest": 1, "kinetic_energy_and_motion": "O 90%; stretches W–O"}, {"frequency_cm-1": 798, "symmetry": "A′", "area_percent_of_strongest": 100, "kinetic_energy_and_motion": "O 100%; stretches W–O"}, {"frequency_cm-1": 804, "symmetry": "A″", "area_percent_of_strongest": 1, "kinetic_energy_and_motion": "O 99%; stretches W–O"}, {"frequency_cm-1": 890, "symmetry": "A″", "area_percent_of_strongest": "<1", "kinetic_energy_and_motion": "O 98%; stretches W–O"}, {"frequency_cm-1": 892, "symmetry": "A′", "area_percent_of_strongest": "<1", "kinetic_energy_and_motion": "O 98%; stretches W–O"}, {"frequency_cm-1": 953, "symmetry": "A′", "area_percent_of_strongest": 8, "kinetic_energy_and_motion": "O 99%; stretches W–O"}, {"frequency_cm-1": 954, "symmetry": "A″", "area_percent_of_strongest": "<1", "kinetic_energy_and_motion": "O 99%; stretches W–O"}], "optical_modes_by_where_symmetry_allows_them": {"Raman and infrared": "64A′ + 65A″"}, "mean_electronic_permittivity": 4.1}, "structure": {"cell": {"a": 10.821, "b": 10.727, "c": 10.876, "beta": 89.99}, "sites": [["Sr", "4a", 0, 0.0003, 0], ["Sr", "4a", -0.0001, 0.5004, 0.0533], ["Sr", "4a", 0.0041, 0.2516, 0.278], ["Sr", "4a", 0.2417, 0.2637, 0.5362], ["Sr", "4a", 0.241, 0.2364, 0.0174], ["W", "4a", 0.2428, 0.4916, 0.7743], ["W", "4a", 0.2428, 0.0086, 0.779], ["W", "4a", 0.484, 0.25, 0.2766], ["O", "4a", 0.0111, 0.2049, 0.6122], ["O", "4a", 0.011, 0.2952, 0.941], ["O", "4a", 0.1266, 0.1275, 0.8214], ["O", "4a", 0.1267, 0.3724, 0.7321], ["O", "4a", 0.1522, 0.431, 0.4026], ["O", "4a", 0.1528, 0.0682, 0.1505], ["O", "4a", 0.1703, 0.3878, 0.168], ["O", "4a", 0.1709, 0.1121, 0.3854], ["O", "4a", 0.336, 0.39, 0.8854], ["O", "4a", 0.3364, 0.1103, 0.6681], ["O", "4a", 0.3531, 0.4316, 0.6521], ["O", "4a", 0.3535, 0.0695, 0.9011], ["O", "4a", 0.3748, 0.1286, 0.2324], ["O", "4a", 0.3746, 0.3712, 0.3209]], "relaxed_in": "r²SCAN", "starting_structure": "a calculated one from the Materials Project"}, "ground_state": {"method": "r²SCAN", "program": "dft", "energy_above_hull_meV_per_atom": 68, "magnetic_order": "none"}, "notes_on_the_results": {"notes": ["Its lines under 50 cm⁻¹ aren't counted among the strongest, in the shares or in the efficiencies. They lie close to the laser's own line, and their areas go nearly as the inverse square of an unsure frequency. As calculated, and in percent of the strongest line above 50 cm⁻¹, those areas are 31 at 4 and 18 at 6 cm⁻¹.", "In the vibration at 798 cm⁻¹, with the largest move of an atom taken as 0.1 Å, the first-order changes of length include −0.04 to +0.10 Å for W–O (1.82 to 2.11 Å long, and changing most at 1.90) and −0.09 to −0.01 Å for Sr–O (2.41 to 2.85 Å long, and changing most at 2.41).", "For the three strongest lines above 50 cm⁻¹, the sites with at least 15% of the kinetic energy are: none in the A′ line at 798 cm⁻¹; W3 (16%) in the A″ line at 90 cm⁻¹; O13 (20%) and O14 (20%) in the A′ line at 689 cm⁻¹. An element's sites are numbered in the structure's order.", "The lowest frequency is too near zero to tell whether the crystal would distort, since for such a vibration a real one under 20 cm⁻¹ can't be told from an imaginary one.", "The polar mode at 4 cm⁻¹ is so soft that a small error in the forces would move it far."]}, "run_times": {"this_property": ["r²SCAN DFPT Γ-point phonons, permittivity and Born charges with their ground state (44 atoms, 18 k-points, further k-points of its own for the field's response): 10 s on one H100 GPU.", "r²SCAN DFPT Γ-point phonons with their ground state (44 atoms, 72 k-points): 19 s on one H100 GPU.", "r²SCAN DFPT Raman tensors and χ⁽²⁾ with their ground state (44 atoms, 2×2×2 k-mesh, 18-point k-mesh for the density and further k-points of its own for the field's response): 4.5 min on 16 vCPUs (AMD EPYC).", "Together these used 71 vCPU-minutes and 29 s of an H100."]}}